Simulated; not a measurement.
{"formula": "MgMnSc4S8", "space_group": "R3m", "property": "refractive index and optical absorption", "method": {"name": "r²SCAN by independent particles, moved to HSE06's gap, without excitons, local fields, phonons or spin–orbit coupling", "program": "dft", "known_error": "We have no test on magnets, and in our tests on 54 other crystals with direct gaps over 1.2 eV, it missed the refractive index measured below the gap by 3% on average."}, "notes": ["In a magnet one shift for all transitions is crude, and those within an ion's own shell, which colour many such crystals, are missing.", "The onsets share the error of HSE06's gap. In our tests on eight chalcogenides of divalent manganese, HSE06 missed the measured gap by 0.3 eV on average, and was about 1 eV too narrow in the one oxide.", "The remaining notes are on the crystal's structure and ground state.", "r²SCAN can choose the wrong magnetic order, or give one to a crystal that really has none."], "caution": "The crystal's structure or ground state is in some doubt; see the notes after the results.", "values": {"refractive_index_at_long_wavelengths": 2.4, "electronic_permittivity": 5.74, "refractive_index_at_589_nm": 2.56, "refractive_index_at_589_nm_by_polarisation": {"across c": 2.58, "along c": 2.51}, "birefringence_at_long_wavelengths": 0.047, "birefringence_at_589_nm": 0.067, "abbe_number": null, "onset_of_direct_absorption_at_1_per_μm_eV": 2.6, "onset_above_band_gap_eV": 0.22, "onset_of_direct_absorption_at_10_per_μm_eV": 3.24, "direct_absorption_at_589_nm_per_μm": 0, "efficiency_of_an_ideal_solar_cell_0.5_μm_thick_by_direct_absorption_percent": 10.2}, "structure": {"cell": {"a": 7.564, "c": 18.379}, "sites": [["Mg", "3a", 0, 0, 0], ["Mn", "3a", 0, 0, 0.3745], ["Sc", "3a", 0, 0, 0.7572], ["Sc", "9b", 0.1634, 0.8366, 0.2125], ["S", "3a", 0, 0, 0.1345], ["S", "3a", 0, 0, 0.6219], ["S", "9b", 0.1552, 0.8448, 0.4637], ["S", "9b", 0.1767, 0.8233, 0.9579]], "relaxed_in": "r²SCAN", "starting_structure": "a calculated one from the Alexandria database"}, "ground_state": {"method": "r²SCAN", "program": "dft", "energy_above_hull_meV_per_atom": 72, "magnetic_order": "antiferromagnetic"}, "notes_on_the_results": {"notes": ["Every transition is moved up by 0.98 eV, which makes the least direct gap 2.42 eV, as in HSE06. The band gap in HSE06 is 2.39 eV, and without phonons nothing is absorbed between the two.", "The transition across r²SCAN's least direct gap is weak: its Kane energy 2|p|²/m is 0.02 eV, as a mean over polarisations (0.03 across c and 0.00 along c). Several states lie at each end, and the Kane energy is summed over those at one end. The first transition at that point whose mean Kane energy is 1 eV or more lies 1.62 eV higher.", "The polarisations' onsets lie close together: their spread, from where one reaches 1 per μm to where all do, is 0.04 eV.", "Up to 9 eV, the mean ε₂, smoothed by 0.1 eV, has peaks of 7.2 at 4.5 eV, 7.0 at 5.5 eV and 9.3 at 6.7 eV.", "The mean index rises by 0.1756 from 656 to 486 nm, for an Abbe number of 8.9, which doesn't count, since the crystal absorbs at or near those wavelengths.", "Sunlight (AM1.5G) offers 7.7 mA/cm² above the band gap of 2.39 eV, of which a film 500 nm thick on a mirror, with no reflection at its front, absorbs 5.3. With only the radiative loss of a perfect absorber with that gap, a film's efficiency would be 10.2%.", "The remaining notes are on the crystal's structure and ground state.", "Without a U, the gap in r²SCAN of a compound with moments on an open d shell can be several times too narrow."]}, "run_times": {"this_property": ["HSE06 single point with band energies (28 atoms, 16 k-points, bands at 2 k-points, spin-polarised): 84 s on 16 vCPUs (AMD EPYC).", "r²SCAN single point with independent-particle optics (28 atoms, 64 k-points, 281 bands, k·p interpolation between the k-points, spin-polarised): 80 s on 16 vCPUs (AMD EPYC).", "r²SCAN single point with independent-particle optics (28 atoms, 64 k-points, 1 k-point for the optics, 90 empty bands, spin-polarised): 43 s on 16 vCPUs (AMD EPYC).", "Together these used 55 vCPU-minutes."]}}